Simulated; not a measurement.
{"formula": "NiCoGeO4", "space_group": "Imma", "property": "band gap and magnetic moments under pressure", "method": {"name": "r²SCAN+U (U = 2.4 eV on Ni and 2.3 eV on Co), from cells of slightly less and more volume with the shape and atoms relaxed, at 0 K", "program": "dft", "known_error": "In our tests of r²SCAN on nine mostly stiff crystals without moments, the gap's dE/d ln V was on average 1.0 eV from the measured one and its dE/dP 7 meV per GPa, though a soft crystal's error per GPa can be many times that, and those tests say nothing of a magnet's slopes."}, "notes": ["The remaining notes are on the crystal's structure and ground state.", "In our tests on oxides, the gap in r²SCAN with a U missed measured ones by 0.5 eV on average, and was about as often too wide as too narrow.", "r²SCAN+U can choose the wrong magnetic order, or give one to a crystal that really has none."], "values": {"gap_slope_with_pressure_meV_per_GPa": 18.8, "gap_slope_with_log_volume_eV": -3.79, "least_direct_gap_slope_with_log_volume_eV": -3.79, "log_moment_slope_with_log_volume": 0.04, "hydrostatic_bulk_modulus_GPa": 202}, "structure": {"cell": {"a": 5.845, "b": 5.883, "c": 8.277}, "sites": [["Ni", "4a", 0, 0, 0], ["Co", "4c", 0.25, 0.25, 0.25], ["Ge", "4e", 0, 0.25, 0.6263], ["O", "8h", 0, 0.0034, 0.7503], ["O", "8i", 0.2505, 0.25, 0.9978]], "relaxed_in": "r²SCAN+U (U = 2.4 eV on Ni and 2.3 eV on Co)", "starting_structure": "a calculated one from the Alexandria database"}, "ground_state": {"method": "r²SCAN+U", "program": "dft", "energy_above_hull_meV_per_atom": 19, "band_gap_eV": 2.44, "magnetic_order": "antiferromagnetic"}, "notes_on_the_results": {"notes": ["With 2% less and more volume (steps of 0.02 in ln V), and the shape and atoms relaxed, in the same magnetic order, the pressure changes by +4.22 and −3.85 GPa, which is a bulk modulus of 202 GPa. Each 1% of volume changes a by 0.35%, b by 0.32% and c by 0.33%.", "The r²SCAN+U gap changes by +77 meV when squeezed and by −75 meV when stretched, so dE/d ln V is −3.79 eV and dE/dP is 18.8 meV per GPa.", "The gap stays direct, so the least direct gap has nearly the same slope.", "The integral of the spin density's size, which is 0.70 μB per atom, changes by −0.08% when squeezed and by +0.08% when stretched, so d ln m/d ln V is 0.04.", "The remaining notes are on the crystal's structure and ground state.", "The crystal lies 19 meV per atom above another structure of this formula, one built by analogy with a form of ZnNiGeO₄, in space group P4_122."]}, "run_times": {"this_property": ["r²SCAN+U relaxation in a fixed cell, 7 runs (28 atoms, 150 k-points, spin-polarised): from 36 s (2 steps) to 3.3 min (4 steps) on 16 vCPUs, summing to 9.8 min.", "r²SCAN+U single point with band energies, 3 runs (28 atoms, 150 k-points, bands at 58 k-points, spin-polarised): 44 to 96 s each on 16 vCPUs, summing to 3.1 min.", "Together these used 3.4 vCPU-hours."]}}